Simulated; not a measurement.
{"fragment": "CH2OH", "formula": "CH3O", "face": "CoSi(100)", "about": "Part of a network of reactions for the thermal atomic layer deposition of CoSi on itself. The slab was cut from the crystal at rev-vdW-DF2's lattice (a = 4.419 Å), and is 7.5 Å thick, with its lowest 50% of atoms held and Co and Si outermost. In rev-vdW-DF2 it had the lowest surface energy, by only 1 to 3%, of 29 endings of 6 low-index faces that aren't polar, each in its smallest cell, at chemical potentials midway between those of the film's equilibria with its two neighbouring solids. In rev-vdW-DF2's tests of this slab with Cl, CO and an adatom, a finer k-mesh than the energies' moved an energy of adsorption by up to 0.008 eV (0.5%), a wider cell (where the site was the same) by 0.005 eV (0.3%), and more held layers by 0.01 eV (0.7%), where the percentages are of those energies' mean size. The clean slab has no moment in rev-vdW-DF2, but r²SCAN+rVV10 has a magnetic state that is 20 meV an atom lower, which isn't used.", "method": "Plane-wave PAW DFT. rev-vdW-DF2 made the structures and vibrations, from starts that learned potentials proposed, and r²SCAN+rVV10, optB88-vdW and RPBE are single points on those structures. optB88-vdW is close kin to rev-vdW-DF2, so their agreement shows little, and RPBE has no dispersion, so it binds large fragments too weakly. A star marks what is adsorbed. Each fragment is alone in its cell on a clean face, where a film that grows is crowded and rough. Energies are electronic, with no zero-point energy unless they say so. The slab is Co48Si48, with its lowest 48 atoms held, in a cell of 1.17 nm² by 22.5 Å, with a dipole correction. Its k-mesh is 2×2 shifted for structures and 3×3 for energies, which are extrapolated from a Gaussian smearing of 0.2 eV. Each energy had a search for lower electronic states. rev-vdW-DF2's also tested for a magnet, and the other methods have spin only where it found one. Free molecules and solids were relaxed in rev-vdW-DF2 too, in cells and meshes of their own, and each method has one cutoff for them and the slab. Atoms count as bonded within 1.22 times the sum of their covalent radii plus 0.1 Å, and hollows of different stacking aren't told apart. Wavenumbers are with the slab held still, so by the reduced mass the stretch of a bond to one of its atoms is too low, by up to about half where that atom is much the lighter.", "search": "The learned potential PET-MAD relaxed 40 starts, which were made by docking it at random sites. It then tried 16 changes to the lowest. Another learned potential relaxed 96 more starts. DFT relaxed 5 of the proposed structures.", "known_errors": ["Against 9 binding energies of H, O and small molecules on Ru, Rh and Ir, derived from measurements, the mean absolute error was 0.33 eV (29% of the mean size) in rev-vdW-DF2, 0.49 (43%) in r²SCAN+rVV10, 0.33 (29%) in optB88-vdW and 0.29 (25%) in RPBE. In rev-vdW-DF2, all of them were too strong. RPBE's error is mostly that of NH₃ and two alkanes, which it binds too weakly or not at all. In rev-vdW-DF2, 7 differences between them of over 0.2 eV (0.61 on average) were 25% off, and 100% had the right sign. So rev-vdW-DF2 missed our pass mark (0.2 eV and 25%, with differences under 50% off and 85% right in sign). Trends between faces are barely tested. No measured case had a halogen, a precursor or a large ligand, or was on Mo or a compound.", "A random 75 early fragments were searched again, about three times as hard and from another seed. In rev-vdW-DF2 that found a state over 0.1 eV lower (3% of a mean formation energy) in 6 of them, by at most 0.8 eV. The larger ones among them had had about 50 to 65 starts on PET-MAD, where later ones have 112."], "formation_energy_eV": {"reaction": "CH4(g) + H2O(g) → CH2OH* + 1.5 H2(g)", "rev-vdW-DF2": 0.95, "r²SCAN+rVV10": 0.9, "optB88-vdW": 0.9, "RPBE": 1.64, "range": "0.74 eV, 67% of their mean size (0.05 eV without RPBE)", "signs": "agree"}, "in_rev-vdW-DF2": {"bonded": "C to 1 Si; O to 1 Co", "bonds_to_the_slab_Å": {"C1–Si(s)": [1.95], "O4–Co(s)": [2.08]}, "own_bonds_Å": {"C1–H2": 1.1, "C1–H3": 1.1, "C1–O4": 1.48, "O4–H5": 0.98}, "bader_charge_e": -0.57, "bader_charges_e": {"C1": -0.18, "H2": 0.05, "H3": 0.03, "O4": -1.02, "H5": 0.56}, "work_function_eV": {"clean": 4.79, "with_it": 4.41}, "d_band_centre_of_the_bonded_atoms_when_clean_eV": -1.05, "largest_move_of_a_slab_atom_Å": 0.14, "poses_and_their_eV_above_it_on_the_structures_mesh": [["C to 1 Si; O to 1 Co", 0.0], ["C to 1 Si; O to 1 Co", 0.03], ["C to 1 Co; O to 1 Si", 0.05], ["C to 1 Si; O to 1 Co", 0.06], ["C to 1 Co and 1 Si; H to 1 Co", 0.2]], "structure_Å": "C1 0.00 0.00 1.99; H2 -0.47 -0.94 2.31; H3 -0.24 0.80 2.71; O4 1.46 -0.25 1.99; H5 1.90 0.61 2.07; Si(s) -0.37 0.37 0.11; Co(s) 1.88 -0.74 0.01"}, "run_times": ["a search for a fragment's poses with the learned potential PET-MAD (101 atoms): 299 s on 16 vCPUs (AMD EPYC).", "relaxations with a learned potential, and not DFT (101 atoms): 13 s on one shared H100.", "rev-vdW-DF2 relaxation of a slab, 6 runs (96 to 101 atoms): 26 to 105 s each on 16 vCPUs (AMD EPYC).", "rev-vdW-DF2 single point on a slab, with a search for lower electronic states, 3 runs (96 to 101 atoms): 20 to 531 s each on 16 vCPUs (AMD EPYC).", "r²SCAN+rVV10 single point on a slab, with a search for lower electronic states, 2 runs (96 to 101 atoms): 140 to 226 s each on 16 vCPUs (AMD EPYC).", "optB88-vdW single point on a slab, with a search for lower electronic states, 2 runs (96 to 101 atoms): 38 to 87 s each on 16 vCPUs (AMD EPYC).", "RPBE single point on a slab, with a search for lower electronic states, 2 runs (96 to 101 atoms): 33 to 61 s each on 16 vCPUs (AMD EPYC).", "rev-vdW-DF2 force constants of an adsorbate by finite differences in the DFT code (101 atoms): 707 s on 16 vCPUs (AMD EPYC)."]}